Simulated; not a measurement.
{"fragment": "SiH3SiHSiH3", "formula": "Si3H7", "covered_by": "tmm*, 2 in the cell, or 2.1 a nm²", "abbreviations": {"tmm": "trimethylenemethane, C4H6"}, "face": "CsCl-type RuSi(110)", "about": "Part of a network of reactions for the thermal atomic layer deposition of RuSi on itself. The slab was cut from the crystal at rev-vdW-DF2's lattice (a = 2.931 Å), and is 6.3 Å thick, with its lowest 50% of atoms held and Ru and Si outermost. In rev-vdW-DF2 it had the lowest surface energy of 8 endings of 5 low-index faces that aren't polar, each in its smallest cell, at chemical potentials midway between those of the film's equilibria with its two neighbouring solids. In rev-vdW-DF2's tests of this slab with Cl, CO and an adatom, a finer k-mesh than the energies' moved an energy of adsorption by up to 0.03 eV (1.5%), a wider cell (where the site was the same) by 0.02 eV (1.1%), and more held layers by 0.04 eV (2.2%), where the percentages are of those energies' mean size. The film is taken to be this form of the crystal, though it may grow in another, or be amorphous.", "method": "Plane-wave PAW DFT in our DFT code. rev-vdW-DF2 made the structures and vibrations, from starts that learned potentials proposed, and r²SCAN+rVV10, optB88-vdW and RPBE are single points on those structures. optB88-vdW is close kin to rev-vdW-DF2, so their agreement shows little. RPBE has no dispersion, so it binds large fragments too weakly, to the slab and to each other. A star marks what is adsorbed. Energies are electronic, with no zero-point energy unless they say so. PET-MAD ran with D3 dispersion. The slab is Ru32Si32, with its lowest 32 atoms held, in a cell of 0.97 nm² by 25 Å, with a dipole correction. Its k-mesh is 2×2 shifted for structures and 3×3 for energies, which are extrapolated from a Gaussian smearing of 0.2 eV. Each energy had a search for lower electronic states. rev-vdW-DF2's also tested for a magnet, and the other methods have spin only where it found one. In a bond or a structure the slab's atoms are marked (s) and the layer's (l), and z is from the slab's highest atom under the layer alone. Atoms count as bonded within 1.22 times the sum of their covalent radii plus 0.1 Å, and hollows of different stacking aren't told apart. Wavenumbers are with the slab held still, so by the reduced mass the stretch of a bond to one of its atoms is too low, by up to about half where that atom is much the lighter. The layer is held still too, so the stretch of a heavy atom's bond to one of its light atoms can be several times too low. The layer's copies are spectators, and whatever the equation names is added to them. Every structure has that same count, which stay whole on the slab but are arranged anew, and its energy is taken against the layer alone, as its own search arranged it, which needn't be the lowest way. What is added can squeeze the spectators into the rest of a small cell, which can cost more than on a wide face at this coverage. Only a metal atom that is added, bare or in a complex, may bond to spectators, and not if one of its ligands is their like. Any other bond to one counts as another species, and so as another step. Whether such a layer would form, or last at a process's temperature, isn't tested here.", "the_layer_alone_in_rev-vdW-DF2": {"copies_by_their_bonds": {"C to 1 Ru (×2); C to 1 Si": 2}}, "known_errors": ["Against 9 binding energies of H, O and small molecules on Ru, Rh and Ir, derived from measurements, the mean absolute error was 0.33 eV (29% of the mean size) in rev-vdW-DF2, 0.49 (43%) in r²SCAN+rVV10, 0.33 (29%) in optB88-vdW and 0.29 (25%) in RPBE. In rev-vdW-DF2, all of them were too strong. RPBE's error is mostly that of NH₃ and two alkanes, which it binds too weakly or not at all. In rev-vdW-DF2, 7 differences between them of over 0.2 eV (0.61 on average) were 25% off, and 100% had the right sign. So rev-vdW-DF2 missed our pass mark (0.2 eV and 25%, with differences under 50% off and 85% right in sign). Trends between faces are barely tested. No measured case had a halogen, a precursor or a large ligand, or was on Mo or a compound.", "That check is of clean faces. Among spectators only two values were checked, water's binding among O on Ru and CO's barrier to burning among O on Rh (with 0.44 of a layer, against the measured 0.5), and the mean absolute error was 0.18 eV (20% of the mean size) in rev-vdW-DF2, 0.33 (37%) in r²SCAN+rVV10, 0.18 (21%) in optB88-vdW and 0.27 (30%) in RPBE. These are too few for a pass.", "A lower arrangement may exist. A fragment that is no step's reactant has seldom had such a start.", "Of 161 random states and tops on covered faces, a search twice as long from another seed found one lower by over 0.1 eV for 29 (18%), by 1.12 eV at most, and only a higher one for 25. It found one for 1 of the 2 that had none.", "In 14 random cases with no spin in the narrower cells, VASP's r²SCAN+rVV10 gave the saddles' heights over their two ends within 0.008 eV of this program's on average (1.0% of their mean size), and 0.04 eV at worst."], "search": "The learned potential PET-MAD relaxed 72 starts, and then 32 changes to the lowest. One more had DFT's state on the clean face, held while the spectators settled. Some were set aside, as it broke up (27 starts); it bonded to a spectator (4 starts). Another learned potential relaxed the lowest again. DFT relaxed 6 of the proposed structures.", "reaction": "3 SiH4(g) → SiH3SiHSiH3* + 2.5 H2(g)", "its_energy_eV": {"covered": {"rev-vdW-DF2": -2.64, "r²SCAN+rVV10": -2.87, "optB88-vdW": -2.35, "RPBE": -0.83, "range": "2.04 eV, 94% of their mean size (0.52 eV without RPBE)", "signs": "agree"}, "clean": {"rev-vdW-DF2": -3.13, "r²SCAN+rVV10": -3.45, "optB88-vdW": -2.6, "RPBE": -1.67}}, "rise_from_the_clean_face_eV": {"rev-vdW-DF2": 0.48, "r²SCAN+rVV10": 0.59, "optB88-vdW": 0.25, "RPBE": 0.84, "range": "0.59 eV, 109% of their mean size (0.34 eV without RPBE)", "signs": "agree"}, "in_rev-vdW-DF2": {"bonded": "Si to 2 Ru and 1 Si (×3); H to 1 Ru (×3)", "bonded_on_the_clean_face": "Si to 2 Ru and 1 Si (×2); H to 1 Ru (×3); Si to 2 Ru", "bonds_to_the_slab_Å": {"Si1–Si(s)": [2.45], "Si1–Ru(s)": [2.45, 2.61], "H2–Ru(s)": [1.77], "H4–Ru(s)": [1.66], "Si5–Ru(s)": [2.43, 2.48], "Si5–Si(s)": [2.46], "Si7–Ru(s)": [2.38, 2.56], "Si7–Si(s)": [2.9], "H9–Ru(s)": [1.72]}, "own_bonds_Å": {"Si1–H2": 1.69, "Si1–H3": 1.5, "Si1–H4": 1.89, "Si1–Si5": 2.46, "Si5–H6": 1.51, "Si7–H8": 1.51, "Si7–H9": 1.71, "Si7–H10": 1.5}, "bader_charge_e": 0.21, "bader_charges_e": {"Si1": 1.23, "Si5": 0.84, "Si7": 1.84}, "work_function_eV": {"the_layer_alone": 4.26, "with_it": 4.19}, "wavenumbers_cm-1": "124 134 191 209 227 253 316 321 357 376 454 464 485 515 523 595 651 665 705 779 948 1176 1178 1462 1595 1817 2024 2061 2064 2073", "to_the_nearest_spectators_Å": ["Si1–H(l) 2.68", "Si5–C(l) 3.27"], "structure_Å": "Si1 0.00 0.00 1.57; H2 -1.42 -0.90 1.45; H3 -0.23 0.36 3.02; H4 0.00 1.88 1.39; Si5 2.04 -1.37 1.51; H6 2.33 -1.72 2.95; Si7 0.82 -4.07 1.70; H8 -0.21 -3.36 2.54; H9 -0.26 -5.35 1.38; H10 1.67 -4.78 2.72; Si(s) 0.93 -0.70 -0.58; Ru(s) -1.73 -0.64 -0.27; Ru(s) 0.02 1.63 -0.25; Ru(s) 3.45 -0.75 -0.37; Ru(s) 1.75 -3.09 -0.26; Si(s) -0.88 -3.05 -0.41; Ru(s) 0.11 -5.49 -0.30; H(l) -2.09 1.08 2.86; C(l) 4.49 -3.43 2.21"}, "doubts": ["Some of these results are doubtful; see the notes after them."], "notes_on_the_results": {"doubts": ["SiH3SiHSiH3*, with the layer, moves an atom of the slab by about 0.78 Å, so it doesn't simply lie on the face as that was cut.", "SiH3SiHSiH3* is 0.21 eV higher in rev-vdW-DF2 in the lowest pose found with no bond past the usual limit.", "In rev-vdW-DF2 1 of 6 starts of SiH3SiHSiH3* on the clean face didn't stay as they were. The lowest of those became SiH3SiHSiH2* + H*, 0.81 eV above the given state, which may be short-lived."]}, "run_times": ["a search for a fragment's layers with the learned potential PET-MAD (124 atoms): 1,858 s on 16 vCPUs (AMD EPYC).", "anneals by molecular dynamics, and relaxations with a learned potential, and not DFT (84 atoms): 142 s on one shared H100.", "relaxations with a learned potential, and not DFT, 2 runs (84 to 94 atoms): 1 to 2 s each on one shared H100.", "rev-vdW-DF2 relaxation of a slab in our DFT code, 11 runs (84 to 94 atoms): 56 to 436 s each on 16 vCPUs (AMD EPYC, Intel Xeon).", "rev-vdW-DF2 single point on a slab in our DFT code, with a search for lower electronic states, 3 runs (84 to 94 atoms): 30 to 270 s each on 16 vCPUs (AMD EPYC, Intel Xeon).", "a search for a fragment's poses with the learned potential PET-MAD (74 atoms): 534 s on 16 vCPUs (AMD EPYC).", "a search for a fragment's poses among spectators with the learned potential PET-MAD (94 atoms): 385 s on 16 vCPUs (AMD EPYC).", "a search for spectators' places around a held fragment with the learned potential PET-MAD (94 atoms): 102 s on 16 vCPUs (AMD EPYC).", "r²SCAN+rVV10 single point on a slab in our DFT code, with a search for lower electronic states, 2 runs (84 to 94 atoms): 154 to 200 s each on 16 vCPUs (AMD EPYC, Intel Xeon).", "optB88-vdW single point on a slab in our DFT code, with a search for lower electronic states, 2 runs (84 to 94 atoms): 36 to 45 s each on 16 vCPUs (AMD EPYC).", "RPBE single point on a slab in our DFT code, with a search for lower electronic states, 2 runs (84 to 94 atoms): 41 to 110 s each on 16 vCPUs (AMD EPYC, Intel Xeon).", "rev-vdW-DF2 force constants of an adsorbate by finite differences in our DFT code, 2 runs (94 atoms): 252 to 289 s each on 16 vCPUs (AMD EPYC)."]}